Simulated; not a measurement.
{"formula": "La3Mg2Ag4", "space_group": "C2/m", "property": "Bader charges", "method": {"name": "r²SCAN, with Bader's analysis of the density", "program": "our DFT code", "known_error": "In our tests on over 100 crystals, our DFT code's and VASP's mean charges of an element differed by 0.01 e in the median, and by about 0.3 e at most, in perchlorates, where our DFT code's match a calculation with all the electrons."}, "notes": ["Sites are numbered by element in the order of the structure's list, and are given only where an element's atoms differ by 0.05 e or more.", "A Bader charge is not an oxidation state: in a salt it's usually smaller, and in an alloy it also counts how the atoms share the space.", "Our own script averages the atoms' charges, and gives any maximum of the density on a bond between two like atoms of a non-metal or metalloid to those atoms.", "Electrons between the atoms, as in an electride, count as an atom's unless the density has a maximum there."], "structure": {"cell": {"a": 11.522, "b": 4.863, "c": 9.212, "beta": 117.26}, "sites": [["La", "2a", 0, 0, 0], ["La", "4i", 0.3636, 0, 0.3085], ["Mg", "4i", 0.3317, 0, 0.6621], ["Ag", "4i", 0.0737, 0, 0.4034], ["Ag", "4i", 0.2735, 0, 0.9316]], "relaxed_in": "r²SCAN", "starting_structure": "a calculated one from the Alexandria database"}, "values": {"mean_charges_e": {"La": 1.27, "Mg": 1.23, "Ag": -1.57}, "charges_of_unlike_sites_e": {"La1": 1.42, "La2": 1.2, "Ag1": -1.83, "Ag2": -1.31}, "mean_basin_volumes_Å3": {"La": 25.7, "Mg": 9.9, "Ag": 33.1}}, "ground_state": {"method": "r²SCAN", "program": "our DFT code", "energy_above_hull_meV_per_atom": 30, "magnetic_order": "none"}, "run_times": {"this_property": ["Our DFT code, r²SCAN single point with Bader charges (9 atoms, 400 k-points): 18 s on 16 vCPUs (AMD EPYC)."]}}